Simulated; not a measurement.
{"formula": "HfTi2O6", "space_group": "C2/m", "property": "spin–orbit splittings at the band edges", "method": {"name": "r²SCAN with spin–orbit coupling", "program": "dft", "known_error": "In our tests on 11 semiconductors with no atom heavier than tellurium, r²SCAN's split-off energies were typically 5% under the measured ones (in Carrier and Wei, arXiv:cond-mat/0403409), while its gaps are usually too narrow, and its spin splittings have had only one test against measurement (Sakano et al., arXiv:1205.3005)."}, "notes": ["The bands, and so the gap, were made self-consistent with spin–orbit coupling, with no atom moved.", "The crystal has an inversion, which with time reversal keeps every level twofold, so no band's spins are split.", "Coordinates of k are in the reciprocal axes of the conventional cell.", "The remaining notes are on the crystal's structure and ground state.", "In a wide-gap oxide of Ti, V, Nb, Ta, Mo or W, the gap in r²SCAN is typically 0 to 15% below the measured edge of absorption, by our tests."], "structure": {"cell": {"a": 9.82, "b": 3.623, "c": 6.628, "beta": 118.74}, "sites": [["Hf", "2a", 0, 0, 0], ["Ti", "4i", 0.1775, 0, 0.6224], ["O", "4i", 0.0216, 0, 0.704], ["O", "4i", 0.2775, 0, 0.3984], ["O", "4i", 0.3585, 0, 0.9076]], "relaxed_in": "r²SCAN", "starting_structure": "a calculated one from the Alexandria database"}, "values": {"r²SCAN_gap_without_the_coupling_eV": 3.46, "r²SCAN_gap_with_the_coupling_eV": 3.45, "valence_top_at": "Γ", "conduction_bottom_at": "zone-boundary point k = (1, 0, −0.5)", "valence_spin_splitting_meV": 0, "valence_spin_splitting_coefficient_α_eV_Å": 0, "conduction_spin_splitting_meV": 0, "conduction_spin_splitting_coefficient_α_eV_Å": 0}, "ground_state": {"method": "r²SCAN", "program": "dft", "energy_above_hull_meV_per_atom": 62, "magnetic_order": "none"}, "notes_on_the_results": {"notes": ["Without the coupling, neither edge is a threefold level that lies clear of the other bands, so no split-off energy is given."]}, "run_times": {"this_property": ["r²SCAN+SOC single point with band energies (9 atoms, 108 k-points, with a search for the band edges over many further k-points): 12 s on 16 vCPUs (AMD EPYC)."]}}